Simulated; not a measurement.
{"material": "amorphous SiO₂/largely crystalline HfO₂ with an oxide layer of 75% Na and 25% Mo", "family": "dipole layers between amorphous silica and largely crystalline hafnia", "design": {"dopant": "Na", "codopant": "Mo", "share": 25}, "added_cations_1e14_per_cm2": {"Mo": 1.81, "Na": 5.44}, "method": "Learned potentials made this structure. NEP89 quenched the two films, and PET-MAD relaxed them, and then, with every mass set to 25 u, melted the middle of the stack at 5000 K, held it at 3200 K for 4.5 ps, cooled it to 1400 K in 9 ps and then to 100 K, and relaxed it. r²SCAN at 500 eV (PAW, Γ point, dipole correction) then relaxed it for up to 12 steps, towards 0.12 eV/Å. Atoms tagged 0 stayed where the potentials put them, and those tagged 2 moved as one body. The undoped stacks' and crystalline oxides' values were calculated beforehand in the DFT code, with the same PAW files. A threshold shift is the vacuum step of a blank, which is the same stack with a layer of HfO₂, less this stack's.", "check_against_measurements": "This method missed its check: for six elements, differences between mean shifts were 0.32 V off, where 0.25 was allowed and predicting no change gives 0.44. That supports a large change's direction, and not its size. The other quantities are unchecked. No measured shift was compared for Mo. No measured shift was compared for Na.", "limits": "There is no silicon channel, gate metal or fixed charge, and the layer was put at the interface by hand. The potentials have no explicit long-range electrostatics. PET-MAD's energies favour large dipoles more than r²SCAN's do, so it probably exaggerates differences between layers. The slab's free faces can set its gap. The melt's height is fixed by an assumed volume for each oxide, which the added thickness mostly repeats.", "note": "This is one small glass. Its step scatters from glass to glass by 0.6 to 1.2 V, depending on the layer, so only the mean of many is a prediction. A state's shares are as the DFT code divides it among the atoms, and another division would give other shares.", "zero_of_the_shifts": "The blank only adds HfO₂ to HfO₂, which should shift nothing, yet its vacuum step lies 0.26 ± 0.05 V from that of the stack with no layer, for an unknown cause. So the zero of these shifts is unsure by about that much, and those from the blank were mostly more negative than the measured ones.", "threshold_shift_of_all_cells_V": {"mean": -1.388, "standard_error": 0.07, "cells": 127, "mean_from_the_stack_with_no_layer": -1.122}, "r2SCAN": {"vacuum_step_hafnia_less_silica_eV": 0.943, "slab_gap_eV": 1.721, "highest_filled_state_shares": {"Si": 0.0, "O": 0.95, "Hf": 0.05, "Na": 0.0, "Mo": 0.0}, "lowest_empty_state_shares": {"Si": 0.02, "O": 0.38, "Hf": 0.01, "Na": 0.0, "Mo": 0.59}, "threshold_shift_V": -1.34, "largest_force_left_eV_per_angstrom": 0.097, "dopants": {"Mo": {"effective_coordination_number": 4.07, "oxygen_bond_angstrom": 1.789, "share_of_its_oxygens_on_Si": 0.33, "share_of_its_oxygens_on_Hf": 0.44}, "Na": {"effective_coordination_number": 4.34, "oxygen_bond_angstrom": 2.346, "share_of_its_oxygens_on_Si": 0.7, "share_of_its_oxygens_on_Hf": 0.44}}, "Si_O_Si_bridges": 41, "oxygens_on_one_Si": 14, "O_O_bonds": 0}, "structure_from_the_learned_potentials": {"cell_angstrom": [10.5, 10.5, 30.0], "elements": "Si O O Si Si Si Si O O Si Si O Si O O O O O O Si O O Si O O O O Si O Si O Si O O O O O O Si O O O Si O Si O Si Si O Si O Si Si O O Si O O O O O O O Si O Si O O O O O O O O O O Hf O O O O O O Hf Hf O Hf Hf Hf Hf O Hf O O Hf Hf Hf O O O O O O Hf Hf O O O O O O O Hf O O Hf O O O O O Hf O Hf O O O O O O O Hf O Hf O Hf Hf O O O Hf O Hf Hf O O Na O O Mo Mo O O Na O O O Na Na Na Na", "tags": "11100111110010101000110110011010100010101011100001110010100110110111010111121121121111111211121121112122112111212211122121112212122112112111221111111111111111111", "positions_angstrom": [[0.941, 0.851, 13.977], [3.47, 4.8, 10.691], [2.965, 8.659, 11.997], [3.596, 3.694, 6.738], [5.059, 10.08, 8.557], [8.879, 4.637, 11.96], [4.263, 5.509, 16.578], [8.435, 10.28, 12.128], [9.841, 0.888, 14.045], [1.503, 8.82, 12.653], [6.963, 6.134, 8.325], [6.933, 4.547, 8.615], [9.547, 9.806, 11.104], [4.485, 0.013, 5.347], [5.269, 5.185, 12.639], [4.47, 0.942, 7.861], [1.586, 1.6, 12.642], [0.477, 1.61, 8.004], [4.698, 9.013, 7.41], [1.615, 8.083, 7.196], [4.141, 7.082, 16.959], [9.948, 6.07, 9.503], [4.222, 6.594, 6.69], [10.45, 4.742, 12.476], [8.722, 3.76, 10.593], [10.227, 4.294, 7.347], [6.672, 10.283, 8.724], [4.288, 9.525, 11.552], [2.506, 5.329, 13.097], [5.058, 1.201, 6.344], [1.696, 3.62, 20.047], [3.952, 9.093, 5.946], [9.917, 0.271, 9.826], [4.401, 7.62, 5.41], [2.312, 8.982, 5.987], [0.42, 6.954, 7.124], [0.472, 5.852, 14.836], [8.428, 6.353, 7.622], [3.059, 3.652, 9.614], [5.656, 6.439, 7.433], [0.525, 9.686, 11.743], [4.059, 3.789, 8.285], [3.093, 1.833, 12.004], [2.939, 2.231, 10.422], [7.332, 3.294, 9.642], [4.502, 2.638, 5.893], [7.608, 0.792, 7.825], [0.862, 3.185, 7.822], [8.03, 2.126, 8.696], [8.768, 6.914, 10.267], [4.008, 0.543, 12.119], [0.957, 5.795, 13.273], [9.959, 5.845, 7.863], [2.048, 3.235, 6.721], [9.225, 8.407, 10.39], [10.395, 0.1, 8.258], [7.208, 6.982, 9.682], [1.39, 3.783, 9.248], [3.802, 5.15, 6.089], [4.297, 9.689, 9.908], [3.774, 3.1, 12.723], [8.996, 0.065, 7.396], [0.257, 3.416, 17.012], [3.753, 4.651, 12.296], [0.916, 9.347, 7.997], [0.889, 1.908, 16.81], [6.189, 2.782, 10.563], [5.644, 8.996, 12.082], [6.688, 1.162, 6.509], [0.904, 7.327, 12.775], [2.917, 7.122, 7.605], [8.465, 6.199, 11.699], [4.883, 8.366, 19.009], [4.013, 5.817, 19.832], [7.92, 2.816, 17.575], [6.874, 0.295, 24.653], [9.028, 4.134, 18.702], [5.157, 4.656, 17.597], [8.804, 6.071, 23.013], [4.934, 5.478, 15.093], [4.878, 9.826, 16.018], [10.068, 4.031, 22.272], [3.959, 1.509, 14.78], [1.025, 10.403, 18.769], [6.079, 3.118, 18.52], [6.379, 6.077, 21.727], [5.837, 10.046, 20.004], [5.962, 6.49, 19.781], [0.437, 2.47, 21.211], [5.402, 5.871, 23.522], [9.243, 7.633, 20.848], [5.675, 2.314, 21.718], [9.612, 2.478, 19.603], [3.714, 9.462, 23.481], [8.334, 0.766, 18.131], [10.446, 5.95, 21.772], [7.74, 7.649, 22.307], [4.704, 3.129, 20.088], [10.034, 5.526, 19.806], [7.038, 7.016, 18.09], [6.786, 4.872, 24.497], [9.524, 10.058, 19.456], [0.506, 7.572, 22.777], [5.634, 9.914, 23.462], [2.913, 7.686, 19.154], [6.64, 8.329, 20.728], [7.548, 2.738, 22.563], [0.975, 8.435, 19.895], [2.037, 1.498, 17.829], [1.366, 6.618, 18.123], [2.126, 2.534, 22.398], [9.676, 8.37, 17.197], [2.878, 0.606, 22.225], [6.2, 7.942, 23.633], [9.469, 5.733, 17.275], [9.991, 7.417, 18.893], [3.366, 8.028, 21.054], [6.519, 0.327, 21.846], [4.76, 4.158, 22.5], [6.816, 9.872, 18.198], [3.648, 6.602, 24.025], [3.152, 4.334, 21.163], [5.356, 1.844, 17.117], [8.757, 7.319, 15.806], [8.683, 9.328, 22.924], [10.027, 0.863, 22.368], [9.381, 8.434, 14.35], [9.039, 2.458, 24.602], [7.211, 4.631, 19.448], [1.975, 5.697, 21.99], [4.594, 1.348, 23.049], [0.928, 5.305, 16.696], [2.454, 9.269, 18.012], [8.316, 0.987, 23.483], [4.167, 0.408, 20.656], [10.344, 9.432, 21.631], [8.44, 4.114, 23.698], [10.262, 0.814, 17.256], [1.374, 0.68, 20.537], [7.911, 0.534, 16.112], [2.598, 7.73, 22.78], [1.593, 9.661, 22.529], [8.261, 10.096, 14.312], [5.892, 8.369, 17.162], [7.578, 5.674, 15.006], [7.143, 8.427, 15.56], [0.158, 2.326, 10.735], [1.372, 1.726, 15.276], [7.866, 4.035, 13.055], [6.373, 4.675, 14.195], [5.386, 0.967, 15.481], [6.752, 1.471, 19.624], [6.281, 3.155, 14.968], [6.156, 7.007, 11.684], [1.59, 9.799, 14.009], [2.826, 4.768, 16.506], [6.456, 0.622, 14.014], [8.626, 2.626, 15.3], [2.767, 9.119, 15.86], [3.135, 3.244, 18.3], [6.46, 0.88, 11.714]]}, "structure_after_r2SCAN": {"cell_angstrom": [10.5, 10.5, 30.0], "elements": "Si O O Si Si Si Si O O Si Si O Si O O O O O O Si O O Si O O O O Si O Si O Si O O O O O O Si O O O Si O Si O Si Si O Si O Si Si O O Si O O O O O O O Si O Si O O O O O O O O O O Hf O O O O O O Hf Hf O Hf Hf Hf Hf O Hf O O Hf Hf Hf O O O O O O Hf Hf O O O O O O O Hf O O Hf O O O O O Hf O Hf O O O O O O O Hf O Hf O Hf Hf O O O Hf O Hf Hf O O Na O O Mo Mo O O Na O O O Na Na Na Na", "tags": "11100111110010101000110110011010100010101011100001110010100110110111010111121121121111111211121121112122112111212211122121112212122112112111221111111111111111111", "positions_angstrom": [[1.123, 0.797, 13.942], [3.597, 4.77, 10.658], [3.155, 8.568, 12.005], [3.596, 3.694, 6.738], [5.059, 10.08, 8.557], [9.058, 4.656, 11.884], [4.652, 5.334, 16.605], [8.634, 10.039, 12.203], [10.041, 0.801, 13.954], [1.673, 8.738, 12.609], [6.963, 6.134, 8.325], [6.933, 4.547, 8.615], [9.696, 9.711, 11.083], [4.485, 0.013, 5.347], [5.48, 5.148, 12.62], [4.47, 0.942, 7.861], [1.732, 1.575, 12.612], [0.477, 1.61, 8.004], [4.698, 9.013, 7.41], [1.615, 8.083, 7.196], [4.484, 6.871, 17.108], [9.993, 6.05, 9.484], [4.222, 6.594, 6.69], [10.641, 4.727, 12.361], [8.819, 3.799, 10.513], [10.227, 4.294, 7.347], [6.672, 10.283, 8.724], [4.413, 9.506, 11.526], [2.741, 5.314, 13.024], [5.058, 1.201, 6.344], [2.252, 3.412, 20.063], [3.952, 9.093, 5.946], [9.973, 0.269, 9.845], [4.401, 7.62, 5.41], [2.312, 8.982, 5.987], [0.42, 6.954, 7.124], [0.826, 5.596, 14.794], [8.428, 6.353, 7.622], [3.074, 3.65, 9.612], [5.656, 6.439, 7.433], [0.721, 9.533, 11.602], [4.059, 3.789, 8.285], [3.222, 1.816, 11.966], [2.984, 2.218, 10.392], [7.384, 3.31, 9.656], [4.502, 2.638, 5.893], [7.608, 0.792, 7.825], [0.862, 3.185, 7.822], [8.03, 2.126, 8.696], [8.817, 6.914, 10.228], [4.12, 0.519, 12.08], [1.182, 5.709, 13.226], [9.959, 5.845, 7.863], [2.048, 3.235, 6.721], [9.296, 8.403, 10.239], [10.395, 0.1, 8.258], [7.236, 6.946, 9.703], [1.39, 3.783, 9.248], [3.802, 5.15, 6.089], [4.302, 9.651, 9.887], [3.948, 3.062, 12.665], [8.996, 0.065, 7.396], [0.736, 3.266, 17.139], [3.982, 4.614, 12.248], [0.916, 9.347, 7.997], [1.335, 1.756, 16.837], [6.296, 2.773, 10.63], [5.815, 9.062, 12.014], [6.688, 1.162, 6.509], [1.065, 7.259, 12.793], [2.917, 7.122, 7.605], [8.617, 6.225, 11.689], [5.394, 8.168, 19.074], [4.575, 5.612, 19.822], [8.416, 2.585, 17.602], [7.441, 0.091, 24.661], [9.559, 3.922, 18.709], [5.589, 4.407, 17.516], [9.37, 5.868, 23.021], [5.276, 5.497, 15.099], [5.003, 9.672, 15.959], [10.635, 3.827, 22.279], [4.148, 1.472, 14.762], [1.588, 10.242, 18.807], [6.578, 2.944, 18.511], [6.904, 5.902, 21.694], [6.388, 9.847, 20.031], [6.484, 6.324, 19.75], [0.987, 2.273, 21.238], [5.968, 5.668, 23.53], [9.825, 7.407, 20.875], [6.235, 2.124, 21.734], [10.122, 2.309, 19.666], [4.281, 9.259, 23.489], [8.849, 0.522, 18.18], [11.016, 5.739, 21.795], [8.307, 7.446, 22.314], [5.251, 2.935, 20.093], [10.567, 5.292, 19.821], [7.377, 6.867, 17.789], [7.353, 4.669, 24.504], [10.084, 9.92, 19.564], [1.073, 7.368, 22.785], [6.201, 9.71, 23.47], [3.424, 7.468, 19.152], [7.278, 8.121, 20.655], [8.114, 2.534, 22.571], [1.531, 8.263, 19.9], [2.579, 1.302, 17.718], [1.836, 6.457, 18.056], [2.692, 2.331, 22.405], [9.923, 8.235, 17.409], [3.445, 0.402, 22.233], [6.766, 7.738, 23.641], [9.901, 5.577, 17.307], [10.561, 7.207, 18.944], [3.914, 7.8, 21.055], [7.086, 0.123, 21.853], [5.326, 3.954, 22.507], [7.199, 9.725, 18.148], [4.214, 6.399, 24.032], [3.703, 4.111, 21.195], [5.764, 1.668, 17.088], [8.875, 7.154, 16.124], [9.249, 9.125, 22.932], [10.593, 0.659, 22.376], [9.678, 8.222, 14.652], [9.605, 2.255, 24.61], [7.696, 4.513, 19.348], [2.541, 5.494, 21.998], [5.161, 1.145, 23.057], [1.333, 5.138, 16.643], [3.0, 9.091, 18.031], [8.883, 0.783, 23.491], [4.738, 0.216, 20.672], [10.907, 9.228, 21.661], [9.007, 3.91, 23.706], [10.78, 0.642, 17.36], [1.986, 0.517, 20.542], [8.554, 0.253, 16.183], [3.164, 7.526, 22.788], [2.159, 9.458, 22.537], [8.572, 9.851, 14.436], [6.117, 8.311, 17.135], [7.911, 5.503, 15.055], [7.324, 8.338, 15.515], [0.256, 2.284, 10.781], [1.592, 1.634, 15.246], [8.071, 4.014, 12.977], [6.653, 4.625, 14.184], [5.52, 0.833, 15.492], [7.273, 1.287, 19.621], [6.505, 3.104, 14.925], [6.353, 7.056, 11.842], [1.763, 9.746, 13.933], [3.226, 4.585, 16.475], [6.772, 0.559, 14.205], [8.817, 2.383, 15.296], [2.868, 8.99, 15.832], [3.617, 3.063, 18.305], [6.674, 0.853, 11.864]]}, "run_times": ["melt and quench of 2 cells with the learned potential PET-MAD, 64 runs (161 atoms): 1,928 to 7,036 s each on 4 vCPUs (AMD EPYC, Intel Xeon).", "r²SCAN relaxation, 127 runs (161 atoms): 103 to 718 s each on 16 vCPUs (AMD EPYC, Intel Xeon).", "HSE06 single point, 4 runs (161 atoms): 745 to 790 s each on 16 vCPUs (AMD EPYC, Intel Xeon)."]}